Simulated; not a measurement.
{"formula": "ZrAg3In", "space_group": "Cmcm", "property": "Bader charges", "method": {"name": "r²SCAN, with Bader's analysis of the density", "program": "our DFT code", "known_error": "In our tests on over 100 crystals, our DFT code's and VASP's mean charges of an element differed by 0.01 e in the median, and by about 0.3 e at most, in perchlorates, where our DFT code's match a calculation with all the electrons."}, "notes": ["Sites are numbered by element in the order of the structure's list, and are given only where an element's atoms differ by 0.05 e or more.", "A Bader charge is not an oxidation state: in a salt it's usually smaller, and in an alloy it also counts how the atoms share the space.", "Our own script averages the atoms' charges, and gives any maximum of the density on a bond between two like atoms of a non-metal or metalloid to those atoms.", "Electrons between the atoms, as in an electride, count as an atom's unless the density has a maximum there."], "structure": {"cell": {"a": 4.529, "b": 18.336, "c": 4.573}, "sites": [["Zr", "4c", 0, 0.1492, 0.25], ["Ag", "4c", 0, 0.5467, 0.25], ["Ag", "4c", 0, 0.7505, 0.25], ["Ag", "4c", 0, 0.9541, 0.25], ["In", "4c", 0, 0.3531, 0.25]], "relaxed_in": "r²SCAN", "starting_structure": "a calculated one from the Alexandria database"}, "values": {"mean_charges_e": {"Zr": 1.5, "Ag": -0.51, "In": 0.03}, "charges_of_unlike_sites_e": {"Ag1": -0.36, "Ag2": -0.74, "Ag3": -0.42}, "mean_basin_volumes_Å3": {"Zr": 15.5, "Ag": 19.8, "In": 20.2}}, "ground_state": {"method": "r²SCAN", "program": "our DFT code", "energy_above_hull_meV_per_atom": 70, "magnetic_order": "none"}, "run_times": {"this_property": ["Our DFT code, r²SCAN single point with Bader charges (10 atoms, 540 k-points): 41 s on 4 vCPUs (AMD EPYC)."]}}